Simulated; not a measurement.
{"formula": "HfTaB2", "space_group": "Amm2", "property": "electric field gradients and quadrupole couplings", "method": {"name": "r²SCAN", "program": "dft", "known_error": "In our tests on 74 crystals, 83 quadrupole couplings of various elements lay typically 10% from the measured ones, and within 25% four times in five, though small ones can be far off."}, "notes": ["The gradients are for atoms at rest. Vzz is the tensor's principal value of largest size. A coupling is the size of eQVzz/h, for the isotope's tabulated quadrupole moment Q (Stone, IAEA, INDC(NDS)-0833, 2021). A site's number counts its element's sites in the structure's order.", "Spin–orbit coupling is left out, which can move the gradients at and beside Hf and Ta. In our tests it moved some heavy elements' by next to nothing, and Bi's in Bi₂Se₃ by over half."], "caution": "Some of these results are doubtful; see the notes after them.", "structure": {"cell": {"a": 3.159, "b": 3.374, "c": 9.007}, "sites": [["Hf", "2a", 0, 0, 0], ["Ta", "2b", 0.5, 0, 0.2884], ["B", "2a", 0, 0, 0.7068], ["B", "2b", 0.5, 0, 0.5961]], "relaxed_in": "r²SCAN", "starting_structure": "a calculated one from the Materials Project"}, "values": {"sites": {"Hf": {"Vzz_1e21_V_per_m2": -7.1, "asymmetry": 0.46, "isotope": "177Hf", "quadrupole_coupling_size_MHz": 578, "highest_NQR_line_MHz": 121}, "Ta": {"Vzz_1e21_V_per_m2": -11.3, "asymmetry": 0.29, "isotope": "181Ta", "quadrupole_coupling_size_MHz": 866, "highest_NQR_line_MHz": 184}, "B1": {"Vzz_1e21_V_per_m2": 0.23, "asymmetry": 0.87, "Vzz_axis": "along a", "isotope": "11B", "quadrupole_coupling_size_MHz": 0.226, "highest_NQR_line_MHz": 0.127}, "B2": {"Vzz_1e21_V_per_m2": -0.43, "asymmetry": 0.07, "Vzz_axis": "along b", "isotope": "11B", "quadrupole_coupling_size_MHz": 0.42, "highest_NQR_line_MHz": 0.21}}}, "ground_state": {"method": "r²SCAN", "program": "dft", "energy_above_hull_meV_per_atom": 10, "magnetic_order": "none"}, "notes_on_the_results": {"notes": ["By Löwdin's projections, B1's p orbital along the axis of Vzz holds 0.83 electrons, and the two across it 0.93 each on average; B2's p orbital along the axis of Vzz holds 0.95 electrons, and the two across it 0.86 each on average. These counts move charge from anions to cations, so they compare only between sites with like neighbours, and to about 0.03 electron. In our tests an imbalance of under 0.2 electron followed the gradient poorly.", "At Hf and Ta, a coarser mesh of k-points may change the gradient by up to a quarter, or by 0.04 × 10²¹ V/m² where it is small.", "Where the asymmetry is near 1, Vzz's sign and axis say little."]}, "run_times": {"this_property": ["r²SCAN single point with electric field gradients, 2 runs (4 atoms): 16 s (8,208 k-points) and 36 s (21,168 k-points) on 16 vCPUs (AMD EPYC).", "r²SCAN single point (4 atoms, 4,500 k-points): 38 s on 4 vCPUs (AMD EPYC).", "Together these used 16 vCPU-minutes."]}}